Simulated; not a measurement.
{"formula": "CuBS2", "space_group": "I-42d", "property": "point defect", "of": {"defect": "Si on B's site"}, "method": {"name": "HSE06 supercell at one k-point, with the atoms held where r²SCAN left them after a search in PBEsol, and corrected for its size", "program": "VASP 6.6.1, with our DFT code for the band gap and the permittivities, and pydefect 0.10.1 for the correction", "known_error": "Twenty donors' levels were 0.13 eV from measured ones on average, but the eight deeper than 0.1 eV were 0.3 off and the worst 1.2."}, "notes": ["Charges from +1 to −1 were calculated, in a supercell of 64 atoms whose images lie 10.0 Å apart. There, at one mean-value k-point, away from Γ, VASP relaxed nine defect structures with PBEsol, and then, with r²SCAN, the best at each charge that the defect held. A relaxation stops, often at its first step in the second functional, once it is predicted to gain under 4 meV more in the first or 8 meV in the second, and that gain is counted. One that runs out of steps may have up to 50 meV left. The size correction (after Kumagai and Oba) uses a static permittivity of 9.0 to 9.2 by axis.", "Only the nearest neighbours are listed, so longer bonds may be left out.", "The remaining notes are on the crystal's structure and ground state.", "r²SCAN puts Cu's and Ag's filled d levels too high, so such a compound's gap is typically 0.6 to 1.1 eV too narrow, and can close."], "caution": "Some of these results are doubtful; see the notes after them.", "values": {"host_band_gap_eV": 2.77, "stable_charges": [1, -1], "transition_levels": [{"charges": "+1/-1", "above_valence_band_eV": 2.4, "below_conduction_band_eV": 0.37}]}, "structure": {"cell": {"a": 4.988, "c": 9.042}, "sites": [["Cu", "4a", 0, 0, 0], ["B", "4b", 0, 0, 0.5], ["S", "8d", 0.303, 0.25, 0.125]], "relaxed_in": "r²SCAN", "starting_structure": "a calculated one from the Materials Project"}, "ground_state": {"method": "r²SCAN", "program": "our DFT code", "energy_above_hull_meV_per_atom": 0, "magnetic_order": "none"}, "notes_on_the_results": {"notes": ["VASP then ran HSE06 on three of the defect's structures and on the perfect cell, with the atoms held. Those are the states that were stable in r²SCAN or might become so, and the hybrid hasn't tested any other charge. The valence-band top is the perfect cell's highest level, moved by r²SCAN's step from its k-point to the true top, and the gap of 2.8 eV is HSE06's by our DFT code.", "As the Fermi level rises through the gap, the defect's charge goes from +1 to −1. (+1/−1) lies 2.40 eV above the valence-band top and 0.37 eV below the conduction-band bottom. It takes more than one electron at once (negative U), and there the charge 0 lies 0.16 eV higher.", "Counting from the valence-band top, the study from r²SCAN's energies, in the same gap, has (+1/−1) at 2.44 eV.", "At a charge of +1, it has 4 S at 2.13 Å, where B had 4 S at 1.95 Å. At a charge of −1, it has 3 S at 2.18 Å and 2 Cu at 2.37 to 2.47 Å, where B had 4 S at 1.95 Å, and lies 1.3 Å off the site.", "HSE06 often makes so wide a gap too narrow, by a few tenths of an eV or, in the widest, by over 2 eV, so levels may lie further from one edge or both than is given, and one just inside the true gap may be missed."]}, "run_times": {"this_property": ["Our DFT code, r²SCAN single point (8 atoms, 75 k-points): 4 s on 4 vCPUs (AMD EPYC).", "Our DFT code, HSE06 single point with band energies (8 atoms, 75 k-points, bands at 2 k-points): 20 s on 16 vCPUs (AMD EPYC).", "Our DFT code, r²SCAN single point with band energies (8 atoms, 6×6×6 k-mesh, bands at 4 k-points): 6 s on 4 vCPUs (AMD EPYC).", "Our DFT code, r²SCAN DFPT Γ-point phonons, permittivity and Born charges with their ground state (8 atoms, 128 k-points, 128-point k-mesh for the density and further k-points of its own for the field's response): 12 s on 16 vCPUs (AMD EPYC).", "pydefect, finite-size charge corrections, 17 runs: 2 to 3 s each on 4 vCPUs (AMD EPYC), summing to 44 s.", "Its runs, timed or not, include those on the perfect crystal, and the semilocal search for the defect's structures."]}}